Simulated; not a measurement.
{"series": "Core levels after a step on several surfaces: first HfCp(NMe₂)₃ binds at X–H and loses NMe₂ as HNMe₂; and in this step O₃ adds across a C–C bond of the grafted group's Cp", "what_changes": "the surface", "about": "These values are gathered from the members' own records, and the series may have further members that aren't given here. A pair of members is compared in the methods that have both. The methods disagree on it if two put it in opposite orders, each by more than any stated margin, and it's otherwise too close to tell if one is within that margin. Signs are counted likewise. A percentage is null where the mean size is within the margin. Agreement between methods doesn't show that they're right.", "quantities": [{"quantity": "Hf 4f7/2 binding energy from the clean face's vacuum level, in eV", "methods_and_checks": ["Plane-wave PAW DFT in VASP 6.6.1, as the difference of total energies with and without a core hole, corrected on a surface for the hole's periodic images. Each functional takes the same structure, which r²SCAN+rVV10 in our DFT code relaxed, mostly from a learned potential's proposal. Each element's binding energies are tied to one measured line, so the functionals' agreement on their size shows little, and it's their changes between members that test them. The runs have a frozen core, and on our test molecules r²SCAN's 2p shifts of Al, Si, P and S were on average 6 to 7% larger than all-electron PySCF's, by up to 0.6 eV, and some metals' were off by as large a share or more. A small shift whose initial- and final-state parts nearly cancel can be off by a larger one. A member with unlike atoms of an element gives the sort that its note names. Unless the quantity names an element, that atom can be of another element from one member to the next, as the one that binds comes first. Outside metals each face has its own zero, its vacuum level, so a change of binding energy between faces includes that of their potentials, and spectra wouldn't show it as it stands. Members can differ in their site and coverage, and their own records have the known errors."], "members": [{"member": "hydroxylated monoclinic HfO₂(-111), with 2.3 terminal OH and 2.3 bridging OH per nm²", "note": "4f7/2 of Hf in C9H17HfN2O3, bonded to 2 N and 3 C, and to 2 O of the surface; its sort is unchecked against measurements", "r²SCAN": 20.76, "HSE06": 20.75, "PBEsol": 20.45}, {"member": "α-cristobalite SiO₂(101) with 4.9 single silanols per nm²", "note": "4f7/2 of Hf in C9H17HfN2O3, bonded to 2 N and C, and to 2 O of the surface; its sort is unchecked against measurements", "r²SCAN": 21.47, "HSE06": 21.46, "PBEsol": 21.18}], "agreement": {"margin": 0.1, "all methods": {"on_each_member's_sign": {"agree": 2, "disagree": 0}, "on_each_pair's_order": {"agree": 1, "disagree": 0}}, "HSE06 against r²SCAN": {"on_each_member's_sign": {"agree": 2, "disagree": 0}, "on_each_pair's_order": {"agree": 1, "disagree": 0}, "mean_difference": -0.01, "mean_absolute_difference_as_percent_of_the_mean_size": 0.0, "mean_absolute_difference_in_changes_between_members_as_percent_of_their_mean_size": 0.0}, "PBEsol against r²SCAN": {"on_each_member's_sign": {"agree": 2, "disagree": 0}, "on_each_pair's_order": {"agree": 1, "disagree": 0}, "mean_difference": -0.3, "mean_absolute_difference_as_percent_of_the_mean_size": 1.4, "mean_absolute_difference_in_changes_between_members_as_percent_of_their_mean_size": 2.8}}}, {"quantity": "N 1s binding energy from the clean face's vacuum level, in eV", "methods_and_checks": ["Plane-wave PAW DFT in VASP 6.6.1, as the difference of total energies with and without a core hole, corrected on a surface for the hole's periodic images. Each functional takes the same structure, which r²SCAN+rVV10 in our DFT code relaxed, mostly from a learned potential's proposal. Each element's binding energies are tied to one measured line, so the functionals' agreement on their size shows little, and it's their changes between members that test them. The runs have a frozen core, and on our test molecules r²SCAN's 2p shifts of Al, Si, P and S were on average 6 to 7% larger than all-electron PySCF's, by up to 0.6 eV, and some metals' were off by as large a share or more. A small shift whose initial- and final-state parts nearly cancel can be off by a larger one. A member with unlike atoms of an element gives the sort that its note names. Unless the quantity names an element, that atom can be of another element from one member to the next, as the one that binds comes first. Outside metals each face has its own zero, its vacuum level, so a change of binding energy between faces includes that of their potentials, and spectra wouldn't show it as it stands. Members can differ in their site and coverage, and their own records have the known errors."], "members": [{"member": "hydroxylated monoclinic HfO₂(-111), with 2.3 terminal OH and 2.3 bridging OH per nm²", "note": "1s of N in C9H17HfN2O3, bonded to 2 C and Hf, and to Hf of the surface; its sort is unchecked against measurements", "r²SCAN": 403.05, "HSE06": 403.16, "PBEsol": 403.19}, {"member": "α-cristobalite SiO₂(101) with 4.9 single silanols per nm²", "note": "1s of N in C9H17HfN2O3, bonded to 2 C and Hf; its sort is unchecked against measurements", "r²SCAN": 403.48, "HSE06": 403.53, "PBEsol": 403.67}], "agreement": {"margin": 0.1, "all methods": {"on_each_member's_sign": {"agree": 2, "disagree": 0}, "on_each_pair's_order": {"agree": 1, "disagree": 0}}, "HSE06 against r²SCAN": {"on_each_member's_sign": {"agree": 2, "disagree": 0}, "on_each_pair's_order": {"agree": 1, "disagree": 0}, "mean_difference": 0.08, "mean_absolute_difference_as_percent_of_the_mean_size": 0.0, "mean_absolute_difference_in_changes_between_members_as_percent_of_their_mean_size": 14.0}, "PBEsol against r²SCAN": {"on_each_member's_sign": {"agree": 2, "disagree": 0}, "on_each_pair's_order": {"agree": 1, "disagree": 0}, "mean_difference": 0.165, "mean_absolute_difference_as_percent_of_the_mean_size": 0.0, "mean_absolute_difference_in_changes_between_members_as_percent_of_their_mean_size": 11.6}}}, {"quantity": "O 1s binding energy from the clean face's vacuum level, in eV", "methods_and_checks": ["Plane-wave PAW DFT in VASP 6.6.1, as the difference of total energies with and without a core hole, corrected on a surface for the hole's periodic images. Each functional takes the same structure, which r²SCAN+rVV10 in our DFT code relaxed, mostly from a learned potential's proposal. Each element's binding energies are tied to one measured line, so the functionals' agreement on their size shows little, and it's their changes between members that test them. The runs have a frozen core, and on our test molecules r²SCAN's 2p shifts of Al, Si, P and S were on average 6 to 7% larger than all-electron PySCF's, by up to 0.6 eV, and some metals' were off by as large a share or more. A small shift whose initial- and final-state parts nearly cancel can be off by a larger one. A member with unlike atoms of an element gives the sort that its note names. Unless the quantity names an element, that atom can be of another element from one member to the next, as the one that binds comes first. Outside metals each face has its own zero, its vacuum level, so a change of binding energy between faces includes that of their potentials, and spectra wouldn't show it as it stands. Members can differ in their site and coverage, and their own records have the known errors."], "members": [{"member": "hydroxylated monoclinic HfO₂(-111), with 2.3 terminal OH and 2.3 bridging OH per nm²", "note": "1s of O in C9H17HfN2O3, bonded to O and C; its own record has a doubt; its sort is unchecked against measurements. Its energy was slow to settle, probably as electrons drifted into a level that the hole pulls down, so every functional's value may include some or all of that transfer.", "r²SCAN": 538.41, "HSE06": 538.55, "PBEsol": 538.45}, {"member": "α-cristobalite SiO₂(101) with 4.9 single silanols per nm²", "note": "1s of O in C9H17HfN2O3, bonded to C and O; the mean of 1 at 538.87 and 1 at 539.15 in r²SCAN; its own record has a doubt; its sort is unchecked against measurements. At least one line's energy was slow to settle, probably as electrons drifted into a level that the hole pulls down, so every functional's value may include some or all of that transfer.", "HSE06": 539.2, "PBEsol": 539.06}]}, {"quantity": "C 1s binding energy from the clean face's vacuum level, in eV", "methods_and_checks": ["Plane-wave PAW DFT in VASP 6.6.1, as the difference of total energies with and without a core hole, corrected on a surface for the hole's periodic images. Each functional takes the same structure, which r²SCAN+rVV10 in our DFT code relaxed, mostly from a learned potential's proposal. Each element's binding energies are tied to one measured line, so the functionals' agreement on their size shows little, and it's their changes between members that test them. The runs have a frozen core, and on our test molecules r²SCAN's 2p shifts of Al, Si, P and S were on average 6 to 7% larger than all-electron PySCF's, by up to 0.6 eV, and some metals' were off by as large a share or more. A small shift whose initial- and final-state parts nearly cancel can be off by a larger one. A member with unlike atoms of an element gives the sort that its note names. Unless the quantity names an element, that atom can be of another element from one member to the next, as the one that binds comes first. Outside metals each face has its own zero, its vacuum level, so a change of binding energy between faces includes that of their potentials, and spectra wouldn't show it as it stands. Members can differ in their site and coverage, and their own records have the known errors."], "members": [{"member": "hydroxylated monoclinic HfO₂(-111), with 2.3 terminal OH and 2.3 bridging OH per nm²", "note": "1s of C in C9H17HfN2O3, bonded to 3 H and N; its sort is unchecked against measurements", "r²SCAN": 290.06, "HSE06": 290.1, "PBEsol": 290.01}, {"member": "α-cristobalite SiO₂(101) with 4.9 single silanols per nm²", "note": "1s of C in C9H17HfN2O3, bonded to H, O and 2 C; its sort is unchecked against measurements", "r²SCAN": 291.56, "HSE06": 291.7, "PBEsol": 291.6}], "agreement": {"margin": 0.1, "all methods": {"on_each_member's_sign": {"agree": 2, "disagree": 0}, "on_each_pair's_order": {"agree": 1, "disagree": 0}}, "HSE06 against r²SCAN": {"on_each_member's_sign": {"agree": 2, "disagree": 0}, "on_each_pair's_order": {"agree": 1, "disagree": 0}, "mean_difference": 0.09, "mean_absolute_difference_as_percent_of_the_mean_size": 0.0, "mean_absolute_difference_in_changes_between_members_as_percent_of_their_mean_size": 6.7}, "PBEsol against r²SCAN": {"on_each_member's_sign": {"agree": 2, "disagree": 0}, "on_each_pair's_order": {"agree": 1, "disagree": 0}, "mean_difference": -0.005, "mean_absolute_difference_as_percent_of_the_mean_size": 0.0, "mean_absolute_difference_in_changes_between_members_as_percent_of_their_mean_size": 6.0}}}, {"quantity": "shift from the substrate's own line, of a surface atom that the species has changed, in eV", "methods_and_checks": ["Plane-wave PAW DFT in VASP 6.6.1, as the difference of total energies with and without a core hole, corrected on a surface for the hole's periodic images. Each functional takes the same structure, which r²SCAN+rVV10 in our DFT code relaxed, mostly from a learned potential's proposal. Each element's binding energies are tied to one measured line, so the functionals' agreement on their size shows little, and it's their changes between members that test them. The runs have a frozen core, and on our test molecules r²SCAN's 2p shifts of Al, Si, P and S were on average 6 to 7% larger than all-electron PySCF's, by up to 0.6 eV, and some metals' were off by as large a share or more. A small shift whose initial- and final-state parts nearly cancel can be off by a larger one. A member with unlike atoms of an element gives the sort that its note names. Unless the quantity names an element, that atom can be of another element from one member to the next, as the one that binds comes first. Outside metals each face has its own zero, its vacuum level, so a change of binding energy between faces includes that of their potentials, and spectra wouldn't show it as it stands. Members can differ in their site and coverage, and their own records have the known errors."], "members": [{"member": "hydroxylated monoclinic HfO₂(-111), with 2.3 terminal OH and 2.3 bridging OH per nm²", "note": "4f7/2 of surface Hf bonded to 6 O, and to N of the species; its sort is unchecked against measurements", "r²SCAN": -0.02, "HSE06": 0.0, "PBEsol": -0.04}, {"member": "α-cristobalite SiO₂(101) with 4.9 single silanols per nm²", "note": "1s of surface O bonded to Si, and to Hf of the species; its sort is unchecked against measurements", "r²SCAN": -1.23, "HSE06": -1.24, "PBEsol": -1.17}], "agreement": {"margin": 0.1, "all methods": {"on_each_member's_sign": {"agree": 1, "disagree": 0, "too_close_to_tell": 1}, "on_each_pair's_order": {"agree": 1, "disagree": 0}}, "HSE06 against r²SCAN": {"on_each_member's_sign": {"agree": 1, "disagree": 0, "too_close_to_tell": 1}, "on_each_pair's_order": {"agree": 1, "disagree": 0}, "mean_difference": 0.005, "mean_absolute_difference_as_percent_of_the_mean_size": 2.4, "mean_absolute_difference_in_changes_between_members_as_percent_of_their_mean_size": 2.5}, "PBEsol against r²SCAN": {"on_each_member's_sign": {"agree": 1, "disagree": 0, "too_close_to_tell": 1}, "on_each_pair's_order": {"agree": 1, "disagree": 0}, "mean_difference": 0.02, "mean_absolute_difference_as_percent_of_the_mean_size": 6.4, "mean_absolute_difference_in_changes_between_members_as_percent_of_their_mean_size": 6.6}}}]}